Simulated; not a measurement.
{"kind": "the pinning of a ferroelectric domain wall by a point defect", "material": "HfO₂", "phase": "the polar orthorhombic phase (Pca2₁), with its long axis a, its polar and spacer layers of oxygen stacked along b, and its polar axis c. Its non-polar parent is taken as the cubic fluorite", "condition": "on its own relaxed lattice", "wall": "180° wall on (010), with the tetragonal pattern reversed and the polar layers in register, which is locally Pbca", "domains": "B is A under the operation (a,b,−c) about a cation's site of the cubic fluorite. The tetragonal pattern is the oxygen columns' alternating shift along a.", "route": "As the wall moves, each oxygen stays within its own tetrahedron of cations. A layer at the wall can shear into the monoclinic phase, which may be lower, and isn't counted as a form of this wall.", "defect": "Y in place of Hf, with a charge of −1", "site": "at (0, 0, 0) of the non-polar parent's cell", "method": "Plane-wave PAW DFT at 0 K, with no applied field and no zero-point energy, in our DFT code, whose builds are named with the runs below. The main method is r²SCAN+rVV10, on whose forces the structures were relaxed. The periodic cell has 168 sites and two walls, and is 35 Å long. Its vectors are held at the clean cell's, midway through a step. The defect repeats every 7.3 Å along the wall, one to 53 Å², and every energy is for that area. A uniform background balances its charge, with no correction. Its images make a charged sheet, whose field can attract a wall that is more polarisable than a domain. One wall was put at 4 places, 5.0 Å apart. At each, the defect began on its own site, wherever the switching had carried that, and its diffusion wasn't searched. Deep in a domain the defect lies 11.3 Å or more from either wall. Each time DFT relaxed it, the learned potential PET-MAD then relaxed 11 shaken copies, and DFT tried the lowest other forms that it found, and those from the wall's other places, if any. PET-MAD also relaxed up to 10 starts each time with one nearby oxygen moved by about 1 Å. DFT tried up to three low forms from those, and any like forms from the other places, short of a hop, which lowered none of the structures. A wall's stated distance leaves out any slide or lean of under a fifth of a step. At its lowest place, the host's moves and any empty site count from a clean cell whose wall lies only about there, which can shift them by 0.1 Å or more. A climbing elastic band joins each place to the next. It began on the clean wall's path, and on another too where PET-MAD found a lower one from other orders of the moving rows. The values in r²SCAN, PBEsol, LDA and HSE06 are single points on the main method's structures, stretched to each one's own lattice, which tend to agree better than separate relaxations would. VASP 6.6.1 repeated the main method's points, with its own PAW potentials at 600 eV. Our DFT code's energies are on a shifted 2×2×1 k-mesh, at a cutoff of 540 eV (510 in HSE06). Its search for lower electronic states was on for each of those points, which were closed shells, without spin.", "numerical_checks": "For 55 cases in AlN, GaN and ZnO, a cell of 1.5 or 2 times the area, with longer columns, changed 54 bindings by 0.012 eV on average (7% of their mean size, and 0.15 eV at most, though some under 0.04 eV rose by half or more), and one by 0.22 eV, or 46% (GaN's N vacancy with a charge of +3, which took another form in the wider cell). But the barrier through the defect, less the clean wall's, fell in 46 of the 47 that have one, on average by about 100% of its mean size, and in nine enough to change its sign. For three defects in PbTiO₃, at 2.25 times the area, those two changes were 27% and 87%. For six at HfO₂'s Pbca wall, at twice the area, they were 7% and 104%, and for a charged vacancy the second changed sign. At another of HfO₂'s (010) walls three bindings fell by 8 to 38%, most for a charged vacancy that had held the wall partway through a step. So barriers, and such bindings, hold only for the cell that is named. Other walls of fluorites, and the niobates, hadn't been compared so. In 16 cases VASP's bindings on the same structures differed by 4% on average. Three times as many shaken copies changed none of 15 defects in AlN, HfO₂ and PbTiO₃ by over 1 meV, but shakes can miss a lower form altogether. Only fluorites can have had such starts, and the method says if they did. ", "series": ["The 180° wall on (010), with the tetragonal pattern reversed and the polar layers in register, which is locally Pbca, moving so that each oxygen stays within its own tetrahedron of cations, in HfO₂, on its own relaxed lattice, with a defect at (0, 0, 0) of the non-polar parent's cell, in a supercell of 168 sites, changing the defect", "The 180° wall on (010), with the tetragonal pattern reversed and the polar layers in register, which is locally Pbca, moving so that each oxygen stays within its own tetrahedron of cations, with Y in place of a cation, with a charge of −1, at (0, 0, 0) of the non-polar parent's cell, in a supercell of 168 sites, changing the crystal"], "lab_check": "No measured wall energy, barrier or binding energy was found for HfO₂ or ZrO₂, so these values are unchecked. Of the first twelve 180° walls calculated in Hf₀.₅Zr₀.₅O₂, the main method's lowest is the one that is locally Pbca, which is the one that has been imaged (PMC8814215). That is a weak test, since earlier calculations agree. A preprint's line scans find more La at two of HfO₂'s walls than in the domains (arXiv:2603.15041), and our mark, set beforehand, was that La paired with a vacancy binds by over 0.05 eV at more than half of the walls. It does so at four of the six that were calculated, one of them by only 0.07 eV, and the other two give no binding, since the vacancy hops. That too is weak, as it tests only a sign, and our rule for telling a hop was settled after those runs.", "frame": "The wall lies in the xy plane, with the domain A above it and B below, and a step moves it upwards, so that B grows. From the non-polar parent, A's cations are shifted against its anions towards +x, and B's towards −x, and at a 90° wall both towards +z as well. A row is a line of atoms along x.", "meanings": "The binding energy is how far the lowest of the wall's places lies below the defect deep in the domain that it prefers. It's about zero or negative for a defect that repels the wall. The highest climb is the largest rise from any place to a later one as the wall passes, where steps beyond those calculated are taken to have the clean barrier.", "binding_energy_eV": {"r²SCAN+rVV10": 0.042, "r²SCAN": 0.044, "PBEsol": 0.039, "LDA": 0.037, "HSE06": 0.043, "r²SCAN+rVV10 in VASP": 0.042}, "energy_deep_in_B_less_that_deep_in_A_eV": {"r²SCAN+rVV10": 0.001, "r²SCAN": 0.002, "PBEsol": 0.001, "LDA": 0.0, "HSE06": 0.002, "r²SCAN+rVV10 in VASP": 0.0}, "clean_wall's_barrier_eV": {"r²SCAN+rVV10": 2.124, "r²SCAN": 2.063, "PBEsol": 1.937, "LDA": 1.975, "HSE06": 1.934, "r²SCAN+rVV10 in VASP": 2.13}, "barrier_of_the_step_through_the_defect_upwards_and_downwards_eV": {"r²SCAN+rVV10": [2.021, 1.978], "r²SCAN": [1.958, 1.924], "PBEsol": [1.832, 1.793], "LDA": [1.839, 1.794], "HSE06": [1.814, 1.789], "r²SCAN+rVV10 in VASP": [2.039, 1.995]}, "highest_climb_to_pass_the_defect_upwards_and_downwards_eV": {"r²SCAN+rVV10": [2.317, 2.355], "r²SCAN": [2.244, 2.285], "PBEsol": [2.108, 2.145], "LDA": [2.164, 2.197], "HSE06": [2.111, 2.153], "r²SCAN+rVV10 in VASP": [2.324, 2.362]}, "agreement": "The methods agree on the sign of the defect's binding energy to the wall, and span 16% of the largest value. The methods agree on the sign of the barrier of the step through the defect, as the mean of its two directions, less the clean wall's, and span 23% of the largest value. The methods agree on the sign of the highest climb to pass the defect, in the harder direction, less the clean wall's barrier, and span 10% of the largest value.", "as_the_wall_passes": {"states": ["defect deep in A", "wall 8.8 Å below the defect", "top of band 1", "wall 3.7 Å below the defect", "top of band 2", "wall 1.3 Å above the defect", "top of band 3", "wall 6.3 Å above the defect", "defect deep in B"], "energies_eV": {"r²SCAN+rVV10": [0.0, -0.004, 2.313, -0.042, 1.978, 0.001, 2.251, 0.0, 0.001], "r²SCAN": [0.0, -0.003, 2.241, -0.044, 1.914, -0.009, 2.178, 0.0, 0.002], "PBEsol": [0.0, -0.003, 2.106, -0.039, 1.793, 0.0, 2.053, 0.001, 0.001], "LDA": [0.0, -0.003, 2.16, -0.037, 1.803, 0.009, 2.106, 0.001, 0.0], "HSE06": [0.0, -0.002, 2.109, -0.043, 1.771, -0.018, 2.049, 0.0, 0.002], "r²SCAN+rVV10 in VASP": [0.0, -0.004, 2.32, -0.042, 1.997, 0.002, 2.259, 0.001, 0.0]}}, "in_r²SCAN+rVV10": {"clean_wall_energy_mJ_per_m2": -39, "single_domain": {"lattice_Å": {"a": 5.231, "b": 5.018, "c": 5.043}, "change_of_polarisation_as_the_wall_passes_by_Berry_phases_µC_per_cm2": 108.0}, "deep_in_A": {"Y in place of Hf": {"distances_to_the_nearest_counter_ions_Å": [2.15, 2.22, 2.26, 2.28, 2.3, 2.31, 2.33, 3.17], "Bader_charge": 2.24}, "furthest_move_of_a_host_atom": "O, by 0.17 Å"}, "deep_in_B": {"Y in place of Hf": {"distances_to_the_nearest_counter_ions_Å": [2.15, 2.22, 2.26, 2.28, 2.3, 2.31, 2.33, 3.18], "Bader_charge": 2.24}, "furthest_move_of_a_host_atom": "O, by 0.17 Å"}, "at_the_lowest_of_the_wall's_places": {"Y in place of Hf": {"distances_to_the_nearest_counter_ions_Å": [2.16, 2.22, 2.25, 2.3, 2.31, 2.31, 2.33, 3.22], "Bader_charge": 2.25}, "furthest_move_of_a_host_atom": "O, by 0.18 Å"}}, "from_the_last_filled_level_to_the_first_empty_one_on_the_k-mesh_deep_in_A_deep_in_B_and_at_the_lowest_place_eV": {"about": "The charged sheet bends the bands across this cell, which can narrow these by 1 eV or more, and in a squat cell its images can widen them. So they're neither the crystal's gap nor a lone defect's level.", "r²SCAN+rVV10": [4.65, 4.66, 4.7], "HSE06": [5.73, 5.74, 5.78], "with_the_walls_and_no_defect": {"r²SCAN+rVV10": 5.1, "HSE06": 6.25}}, "structure_in_r²SCAN+rVV10": {"about": "The atoms within 3.9 Å of the defect at the lowest of the wall's places, in Å from it.", "atoms": ["Y 0.000 0.000 0.000", "O 0.720 -0.810 -1.869", "O -1.303 -1.450 1.063", "O 0.725 1.899 -0.967", "O -2.018 0.558 -0.942", "O 1.314 1.176 1.490", "O 1.306 -1.575 1.077", "O -1.300 1.271 1.457", "O -1.817 -2.049 -1.691", "O 3.166 0.529 -0.931", "Hf -2.526 2.301 0.044", "Hf 2.531 2.303 0.047", "Hf -2.519 -0.313 2.353", "Hf 2.525 -0.312 2.354", "Hf -0.006 -2.599 2.364", "O 0.677 -0.819 3.361", "Hf 0.010 2.647 2.344", "O 0.604 -3.366 -0.902", "Hf -2.511 -0.318 -2.659", "Hf 0.033 -2.562 -2.675", "Hf 2.561 -0.334 -2.667", "Hf 0.032 2.660 -2.659", "Hf -2.512 -2.929 0.047", "Hf 2.517 -2.930 0.044"]}, "run_times": ["r²SCAN+rVV10 relaxation of the unit cell in our DFT code, with starts or steps proposed by the learned potential PET-MAD, and its Berry phases (12 atoms): 73 s on 8 vCPUs (AMD EPYC).", "r²SCAN+rVV10 relaxations and elastic bands of a clean wall in our DFT code, with starts or steps proposed by the learned potential PET-MAD and a rough term for long-range fields (84 atoms): 2,185 s on 16 vCPUs (AMD EPYC).", "r²SCAN+rVV10 single points in our DFT code, with a search for lower electronic states, 3 runs (84 to 168 atoms): 265 to 1,575 s each on 16 vCPUs (AMD EPYC).", "r²SCAN+rVV10 relaxations and elastic bands of the clean wall in the defect's cell, in our DFT code, with starts or steps proposed by the learned potential PET-MAD (168 atoms): 2,914 s on 16 vCPUs (AMD EPYC).", "r²SCAN+rVV10 relaxations of the defect with the wall at one place, in our DFT code, with starts or steps proposed by the learned potential PET-MAD, 6 runs (168 atoms): 322 to 642 s each on 16 vCPUs (AMD EPYC, AMD EPYC 9755, Intel Xeon).", "r²SCAN+rVV10 relaxations in our DFT code, where the defect's forms at the wall's places differed, from each other's: 5 s on 16 vCPUs (AMD EPYC).", "a search by the learned potential PET-MAD for forms of the defect with one anion moved far, and r²SCAN+rVV10 relaxations in our DFT code of any low ones, 6 runs: 74 to 121 s each on 16 vCPUs (AMD EPYC, AMD EPYC 9R45, Intel Xeon).", "r²SCAN+rVV10 elastic bands of one step of the wall, in our DFT code, with starts or steps proposed by the learned potential PET-MAD, 3 runs (168 atoms): 2,576 to 3,650 s each on 16 vCPUs (AMD EPYC, AMD EPYC 9755, Intel Xeon 6975P-C).", "r²SCAN+rVV10 elastic band in our DFT code, repeated with more images, with starts or steps proposed by the learned potential PET-MAD (168 atoms): 2,006 s on 16 vCPUs (Intel Xeon).", "r²SCAN relaxation of the unit cell in our DFT code, with starts or steps proposed by the learned potential PET-MAD, and its Berry phases (12 atoms): 61 s on 8 vCPUs (AMD EPYC).", "r²SCAN single points in our DFT code, with a search for lower electronic states, 2 runs (168 atoms): 803 to 1,573 s each on 16 vCPUs (Intel Xeon).", "PBEsol relaxation of the unit cell in our DFT code, with starts or steps proposed by the learned potential PET-MAD, and its Berry phases (12 atoms): 63 s on 8 vCPUs (AMD EPYC).", "PBEsol single points in our DFT code, with a search for lower electronic states, 2 runs (168 atoms): 190 to 1,096 s each on 16 vCPUs (Intel Xeon).", "LDA relaxation of the unit cell in our DFT code, with starts or steps proposed by the learned potential PET-MAD, and its Berry phases (12 atoms): 55 s on 8 vCPUs (AMD EPYC).", "LDA single points in our DFT code, with a search for lower electronic states, 2 runs (168 atoms): 209 to 424 s each on 16 vCPUs (AMD EPYC).", "HSE06 relaxation of the unit cell in our DFT code, with starts or steps proposed by the learned potential PET-MAD (12 atoms): 63 s on 8 vCPUs (AMD EPYC).", "HSE06 single points in our DFT code, with a search for lower electronic states, 2 runs (168 atoms): 111 to 197 s each on one H100."]}